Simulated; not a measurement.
{"subject": "A step of wet etching: the Si–N bond of Si(NH₂)₂F–N(SiH₃)₂, attacked in water by OH⁻, with 3 further water molecules", "context": "The cluster is a free molecule that stands for one site of silicon nitride, with no lattice to hold it. The etchant is met in TMAH, KOH and ammonia baths. Clusters and etchants are crossed systematically, so this needn't be a workable etch, and one step's rate isn't a film's etch rate.", "cluster_smiles": "N[Si:1](N)(F)[N:2]([SiH3])[SiH3]", "etchant_smiles": "[OH-:3]", "numbered_atoms": "1 is the centre, 2 leaves it, and 3 or an atom like it attacks. Protons on N, O, S and halogens are free to move, so the names are of the starting forms.", "total_charge": -1, "method": {"search": "A learned potential (OrbMol-v2), with a correction for the solvent that we fitted to DFT, searched at random for the complexes, intermediates and saddles, with protons passing directly or by way of the other molecules. It kept only paths on which the named etchant breaks the named bond, though a water may bind the centre too, and which leave the cluster's other bonds whole. So an attack by another of the molecules, on another bond or on a capping group may be faster. Most of that search ran on a quicker network that we taught to copy the potential, which then refined the lowest. All structures are closed shells, so no path by way of radicals, or of the solid's own electrons and holes, was searched.", "structures_and_vibrations": "B3LYP-D4 in PySCF, in a C-PCM continuum of water with SMD's radii (but at least 2 Å for metals), then converged the lowest candidates, followed each saddle downhill to both its ends by relaxations in short steps, and gave the vibrations, by differences of its forces. Its basis is def2-SVP on H to F, and def2-TZVP on heavier atoms without the main groups' f functions, with diffuse functions on N, chalcogens and halogens. Every structure, vibration and energy here is from DFT or beyond. ", "energies": "Final energies are single points by PySCF, in the def2-TZVPD basis with density fitting, in SMD's continuum of water at 25 °C, with SMD18's radii for Br and I and at least 2 Å for each metal. Elements past Kr have def2's scalar-relativistic core potentials, and there is no other relativity, no spin–orbit coupling and no counterpoise correction. The second continuum is C-PCM, with 1.2 times the van der Waals radii (1.32 Å for H, and at least 2.4 Å for metals) and no surface tensions. The values in a vacuum are on the same structures. There most ions with two or more negative charges don't bind their last electrons, which only the basis holds in. CCSD(T) is a composite estimate of its basis limit in a vacuum, with ωB97M-V's solvation energy added: Hartree–Fock in quadruple zeta, MP2's correlation extrapolated from triple and quadruple zeta (both by PySCF), and Psi4's DLPNO-CCSD(T) less its local MP2 in triple zeta, with its normal cut-offs, but for a tight one on pairs and looser ones on triples. The bases are jun-cc-pV(n+d)Z for H, B to F and Al to Cl, cc-pwCVnZ for the d block, and aug-cc-pwCVnZ less its highest diffuse shell for the heavier p block, with core potentials from Cu on. The d block's outer cores and the heavier p block's d shells are correlated, and other cores are frozen. On 14 small reactions of ours, the local approximation was 0.014 eV (0.6% of their mean size) from canonical CCSD(T) on average, and at most 0.04 eV (3%), and bound every complex a little too weakly.", "charges_and_bond_orders": "Charges, Wiberg's bond orders (both in intrinsic atomic orbitals) and frontier levels are ωB97M-V's in SMD. Atoms are numbered by their lines in that point's own structure, and angles are in degrees.", "free_energies": "A free energy adds to each method's energy the zero-point and thermal terms of a rigid rotor and harmonic oscillator, with Grimme's free-rotor entropy for soft modes, at 1 mol/L. Each state is the lowest arrangement that was found for it, with no symmetry number or entropy of conformers, so values are for one bond. Changes of conformer and of hydrogen bonds, the moves of protons away from an intermediate's centre or within the reactants' and products' complexes, and a metal's uptake of water are all taken to be fast.", "barriers_and_rates": "The barrier is the largest rise in free energy along the path, from the separate reactants, their complex, or any intermediate that is reached before that rise's top. B3LYP-D4, with estimated thermal terms, judges which minima off the path are so reached. But where such a minimum seemed deep enough to raise the barrier, and its way in lay within about 30 kJ/mol of that top, ωB97M-V at 25 °C settles it for all methods. Every method's barrier is along the path that is lowest by ωB97M-V, which needn't be its own lowest. Rates are Eyring's, with no tunnelling or recrossing. The continuum is that of pure water at 25 °C at every temperature, which is a rough stand-in for a hot or concentrated bath, and its own entropy is counted in the energy. Bringing molecules together costs a gas's entropy here, so a barrier from the separate reactants probably grows too fast with temperature, by roughly 15 kJ/mol in 100 K, and these rates give no reliable activation energy."}, "known_errors": "These calculations missed their check against measurements, in every method. On 31 measured rates of molecules in water, ωB97M-V's barriers are 13 kJ/mol (17%) off on average, which is over a hundredfold in rate. It orders 49 of 53 clearly different pairs of molecules' rates rightly, but its differences are about as far off as the measured ones are large. Against 19 etch rates of Si, Ge and their compounds, each taken as one site's barrier, it's 27 kJ/mol (30%) off, and orders only 16 of 21 clear pairs rightly, so it doesn't predict selectivities. Its 22 activation energies are 30 kJ/mol (51%) too low on average. No molecule tested an oxidation, fluoride's attack on Si, or any bond of Si or Ge but Si–O, and nothing tested HfO₂, ZrO₂, a low-k film or any III–V compound but AlN. For Si–N bonds, ωB97M-V's barriers are 38 kJ/mol (40%) too low on average against six etch rates of silicon nitride, and they wrongly make it faster than silica in dilute HF. Water's own path also runs in such a bath, so a barrier above water's doesn't mean that this etchant slows the step. In our own tests, three new searches in place of the one, with an earlier and less thorough way of following them up, moved 102 barriers by 4 kJ/mol (6%) on average, 13 of them by over 10, and by at most 26. Converging and vibrating the structures again in a triple-zeta basis on every atom moved 21 smaller cases' barriers by 1.2 kJ/mol (1.4%) on average, and by at most 4. The forces leave out the grid's response. Adding it, on a finer grid, moved 34 structures' free energies by 0.3 kJ/mol on average (0.4% of a typical barrier), and by at most 3.", "separate_reactants": {"about": "The zero of every level is the cluster alone at 1 mol/L, and the etchant together with its waters at 1 mol/L, each in the continuum.", "cluster": {"centre": "Si2", "centre's_charge": 1.84, "centre's_neighbours": [{"atoms": "Si2–N5", "group": "N(Si)(Si), which leaves", "length_ang": 1.726, "bond_order": 0.73, "charge": -1.35, "hydrogen_bonds_accepted": 0}, {"atoms": "Si2–N1", "group": "NH₂", "length_ang": 1.691, "bond_order": 0.86, "charge": -1.05, "hydrogen_bonds_accepted": 0, "angle_from_the_leaving_atom": 110}, {"atoms": "Si2–N3", "group": "NH₂", "length_ang": 1.693, "bond_order": 0.84, "charge": -1.05, "hydrogen_bonds_accepted": 0, "angle_from_the_leaving_atom": 114}, {"atoms": "Si2–F4", "group": "F", "length_ang": 1.635, "bond_order": 0.59, "charge": -0.6, "hydrogen_bonds_accepted": 0, "angle_from_the_leaving_atom": 105}], "highest_filled_eV": -9.844, "lowest_empty_eV": 0.848}, "etchant_with_its_waters": {"molecules": "OH⁻ + 3 H₂O", "highest_filled_eV": -9.85}}, "mechanism": "associative: the centre takes a new group, and the bond breaks afterwards", "lowest_path_found": [{"point": "the reactants' complex", "molecules": "Si₃H₁₀N₃F + OH⁻ + 3 H₂O", "free_energy_at_25_C_kJ_per_mol": {"ωB97M-V": 35.3, "PBE0-D3(BJ)": 31.8, "r²SCAN-D4": 30.6, "LC-ωPBE-D3(BJ)": 39.1, "ωB97M-V in C-PCM": 41.1}, "energy_without_thermal_terms_by_ωB97M-V_kJ_per_mol": -35.6, "centre": "Si2", "centre's_charge": 1.84, "centre's_neighbours": [{"atoms": "Si2–N5", "group": "N(Si)(Si), which leaves", "length_ang": 1.723, "bond_order": 0.74, "charge": -1.34, "hydrogen_bonds_accepted": 0}, {"atoms": "Si2–N1", "group": "NH₂", "length_ang": 1.706, "bond_order": 0.82, "charge": -1.02, "hydrogen_bonds_accepted": 1, "angle_from_the_leaving_atom": 110}, {"atoms": "Si2–N3", "group": "NH₂", "length_ang": 1.699, "bond_order": 0.83, "charge": -1.03, "hydrogen_bonds_accepted": 1, "angle_from_the_leaving_atom": 115}, {"atoms": "Si2–F4", "group": "F", "length_ang": 1.631, "bond_order": 0.6, "charge": -0.59, "hydrogen_bonds_accepted": 0, "angle_from_the_leaving_atom": 106}]}, {"point": "saddle 1", "what": "Between the two ends of its descents, Si2–O10 forms and H28 moves from O10 to O11.", "unstable_mode_per_cm": "90i", "that_mode_mostly_changes": ["Si2–O10"], "free_energy_at_25_C_kJ_per_mol": {"ωB97M-V": 49.7, "PBE0-D3(BJ)": 53.9, "r²SCAN-D4": 47.5, "LC-ωPBE-D3(BJ)": 56.1, "ωB97M-V in C-PCM": 48.9}, "energy_without_thermal_terms_by_ωB97M-V_kJ_per_mol": -26.1, "centre": "Si2", "centre's_charge": 1.81, "centre's_neighbours": [{"atoms": "Si2–N5", "group": "N(Si)(Si), which leaves", "length_ang": 1.741, "bond_order": 0.7, "charge": -1.34, "hydrogen_bonds_accepted": 0}, {"atoms": "Si2–N1", "group": "NH₂", "length_ang": 1.699, "bond_order": 0.83, "charge": -1.03, "hydrogen_bonds_accepted": 0, "angle_from_the_leaving_atom": 112}, {"atoms": "Si2–N3", "group": "NH₂", "length_ang": 1.721, "bond_order": 0.78, "charge": -1.01, "hydrogen_bonds_accepted": 1, "angle_from_the_leaving_atom": 115}, {"atoms": "Si2–F4", "group": "F", "length_ang": 1.662, "bond_order": 0.55, "charge": -0.62, "hydrogen_bonds_accepted": 0, "angle_from_the_leaving_atom": 103}, {"atoms": "Si2–O10", "group": "OH₂", "length_ang": 2.45, "bond_order": 0.15, "charge": -0.8, "hydrogen_bonds_accepted": 0, "angle_from_the_leaving_atom": 84}], "other_changing_bonds": [{"atoms": "O10–H28", "length_ang": 1.03, "bond_order": 0.65}, {"atoms": "O11–H28", "length_ang": 1.542, "bond_order": 0.21}]}, {"point": "intermediate 1", "what": "an adduct", "molecules": "Si₃H₁₁N₃OF⁻ + 3 H₂O", "free_energy_at_25_C_kJ_per_mol": {"ωB97M-V": -6.9, "PBE0-D3(BJ)": -2.8, "r²SCAN-D4": -9.5, "LC-ωPBE-D3(BJ)": -0.1, "ωB97M-V in C-PCM": -9.6}, "energy_without_thermal_terms_by_ωB97M-V_kJ_per_mol": -101.6, "centre": "Si2", "centre's_charge": 1.78, "centre's_neighbours": [{"atoms": "Si2–N5", "group": "N(Si)(Si), which leaves", "length_ang": 1.782, "bond_order": 0.66, "charge": -1.32, "hydrogen_bonds_accepted": 0}, {"atoms": "Si2–N1", "group": "NH₂", "length_ang": 1.767, "bond_order": 0.72, "charge": -0.99, "hydrogen_bonds_accepted": 1, "angle_from_the_leaving_atom": 118}, {"atoms": "Si2–N3", "group": "NH₂", "length_ang": 1.759, "bond_order": 0.73, "charge": -1.0, "hydrogen_bonds_accepted": 1, "angle_from_the_leaving_atom": 119}, {"atoms": "Si2–F4", "group": "F", "length_ang": 1.774, "bond_order": 0.42, "charge": -0.66, "hydrogen_bonds_accepted": 0, "angle_from_the_leaving_atom": 90}, {"atoms": "Si2–O8", "group": "OH", "length_ang": 1.784, "bond_order": 0.53, "charge": -0.9, "hydrogen_bonds_accepted": 1, "angle_from_the_leaving_atom": 94}]}, {"point": "saddle 2", "what": "Between the two ends of its descents, Si2–N5 breaks.", "unstable_mode_per_cm": "71i", "that_mode_mostly_changes": ["Si2–N5"], "free_energy_at_25_C_kJ_per_mol": {"ωB97M-V": 40.6, "PBE0-D3(BJ)": 43.1, "r²SCAN-D4": 33.1, "LC-ωPBE-D3(BJ)": 52.3, "ωB97M-V in C-PCM": 37.2}, "energy_without_thermal_terms_by_ωB97M-V_kJ_per_mol": -42.3, "centre": "Si2", "centre's_charge": 1.85, "centre's_neighbours": [{"atoms": "Si2–N5", "group": "N(Si)(Si), which leaves", "length_ang": 2.612, "bond_order": 0.16, "charge": -1.36, "hydrogen_bonds_accepted": 1}, {"atoms": "Si2–N1", "group": "NH₂", "length_ang": 1.736, "bond_order": 0.75, "charge": -1.0, "hydrogen_bonds_accepted": 1, "angle_from_the_leaving_atom": 83}, {"atoms": "Si2–N3", "group": "NH₂", "length_ang": 1.703, "bond_order": 0.84, "charge": -1.04, "hydrogen_bonds_accepted": 0, "angle_from_the_leaving_atom": 81}, {"atoms": "Si2–F4", "group": "F", "length_ang": 1.67, "bond_order": 0.54, "charge": -0.63, "hydrogen_bonds_accepted": 0, "angle_from_the_leaving_atom": 176}, {"atoms": "Si2–O8", "group": "OH", "length_ang": 1.642, "bond_order": 0.75, "charge": -0.93, "hydrogen_bonds_accepted": 0, "angle_from_the_leaving_atom": 83}]}, {"point": "the products' complex", "molecules": "SiH₄N₂OF⁻ + Si₂H₇N + 3 H₂O", "free_energy_at_25_C_kJ_per_mol": {"ωB97M-V": -30.8, "PBE0-D3(BJ)": -30.3, "r²SCAN-D4": -35.6, "LC-ωPBE-D3(BJ)": -24.1, "ωB97M-V in C-PCM": -28.4}, "energy_without_thermal_terms_by_ωB97M-V_kJ_per_mol": -99.5, "centre": "Si2", "centre's_charge": 1.84, "centre's_neighbours": [{"atoms": "Si2–N5", "group": "NH(Si)(Si), which leaves", "length_ang": 3.585, "bond_order": 0, "charge": -1.2, "hydrogen_bonds_accepted": 0}, {"atoms": "Si2–N1", "group": "NH₂", "length_ang": 1.712, "bond_order": 0.8, "charge": -1.06, "hydrogen_bonds_accepted": 0}, {"atoms": "Si2–N3", "group": "NH₂", "length_ang": 1.741, "bond_order": 0.72, "charge": -1.02, "hydrogen_bonds_accepted": 1}, {"atoms": "Si2–F4", "group": "F", "length_ang": 1.649, "bond_order": 0.57, "charge": -0.61, "hydrogen_bonds_accepted": 0}, {"atoms": "Si2–O8", "group": "O", "length_ang": 1.583, "bond_order": 0.96, "charge": -1.06, "hydrogen_bonds_accepted": 3}], "imaginary_modes_counted_as_real_per_cm": ["11i"]}], "other_minima": [{"point": "intermediate 2", "what": "an adduct", "molecules": "Si₃H₁₁N₃OF⁻ + 3 H₂O", "free_energy_at_25_C_kJ_per_mol": {"ωB97M-V": -10.3, "PBE0-D3(BJ)": -7.6, "r²SCAN-D4": -15.6, "LC-ωPBE-D3(BJ)": -7.0, "ωB97M-V in C-PCM": -6.1}, "energy_without_thermal_terms_by_ωB97M-V_kJ_per_mol": -90.3, "centre": "Si2", "centre's_charge": 1.78, "centre's_neighbours": [{"atoms": "Si2–N5", "group": "N(Si)(Si), which leaves", "length_ang": 1.776, "bond_order": 0.63, "charge": -1.34, "hydrogen_bonds_accepted": 0}, {"atoms": "Si2–N1", "group": "NH₂", "length_ang": 1.746, "bond_order": 0.75, "charge": -1.0, "hydrogen_bonds_accepted": 1, "angle_from_the_leaving_atom": 117}, {"atoms": "Si2–N3", "group": "NH₃", "length_ang": 2.19, "bond_order": 0.29, "charge": -0.77, "hydrogen_bonds_accepted": 0, "angle_from_the_leaving_atom": 87}, {"atoms": "Si2–F4", "group": "F", "length_ang": 1.724, "bond_order": 0.48, "charge": -0.66, "hydrogen_bonds_accepted": 0, "angle_from_the_leaving_atom": 96}, {"atoms": "Si2–O8", "group": "O", "length_ang": 1.605, "bond_order": 0.92, "charge": -1.06, "hydrogen_bonds_accepted": 2, "angle_from_the_leaving_atom": 115}], "imaginary_modes_counted_as_real_per_cm": ["29i"]}, {"point": "intermediate 3", "what": "an adduct", "molecules": "Si₃H₁₂N₃OF + OH⁻ + 2 H₂O", "free_energy_at_25_C_kJ_per_mol": {"ωB97M-V": -4.5, "PBE0-D3(BJ)": -2.5, "r²SCAN-D4": -10.6, "LC-ωPBE-D3(BJ)": -1.5, "ωB97M-V in C-PCM": -4.5}, "energy_without_thermal_terms_by_ωB97M-V_kJ_per_mol": -84.9, "centre": "Si2", "centre's_charge": 1.79, "centre's_neighbours": [{"atoms": "Si2–N5", "group": "N(Si)(Si), which leaves", "length_ang": 1.78, "bond_order": 0.62, "charge": -1.34, "hydrogen_bonds_accepted": 0}, {"atoms": "Si2–N1", "group": "NH₃", "length_ang": 2.042, "bond_order": 0.38, "charge": -0.77, "hydrogen_bonds_accepted": 0, "angle_from_the_leaving_atom": 89}, {"atoms": "Si2–N3", "group": "NH₂", "length_ang": 1.718, "bond_order": 0.82, "charge": -1.03, "hydrogen_bonds_accepted": 0, "angle_from_the_leaving_atom": 118}, {"atoms": "Si2–F4", "group": "F", "length_ang": 1.721, "bond_order": 0.48, "charge": -0.66, "hydrogen_bonds_accepted": 0, "angle_from_the_leaving_atom": 94}, {"atoms": "Si2–O8", "group": "OH", "length_ang": 1.653, "bond_order": 0.76, "charge": -0.95, "hydrogen_bonds_accepted": 0, "angle_from_the_leaving_atom": 113}]}], "ways_into_side_wells": [{"from": "intermediate 1", "to": "intermediate 2", "point": "saddle 3", "what": "Between the two ends of its descents, H13 moves from O10 to N1 and H25 moves from O8 to O10.", "unstable_mode_per_cm": "1067i", "that_mode_mostly_changes": ["O10–H13", "N1–H13"], "free_energy_at_25_C_kJ_per_mol": {"ωB97M-V": 26.5, "PBE0-D3(BJ)": 24.1, "r²SCAN-D4": 15.2, "LC-ωPBE-D3(BJ)": 27.8, "ωB97M-V in C-PCM": 28.7}, "energy_without_thermal_terms_by_ωB97M-V_kJ_per_mol": -55.0, "centre": "Si2", "centre's_charge": 1.78, "centre's_neighbours": [{"atoms": "Si2–N5", "group": "N(Si)(Si), which leaves", "length_ang": 1.776, "bond_order": 0.67, "charge": -1.33, "hydrogen_bonds_accepted": 0}, {"atoms": "Si2–N1", "group": "NH₃", "length_ang": 1.916, "bond_order": 0.52, "charge": -0.89, "hydrogen_bonds_accepted": 0, "angle_from_the_leaving_atom": 94}, {"atoms": "Si2–N3", "group": "NH₂", "length_ang": 1.752, "bond_order": 0.76, "charge": -1.0, "hydrogen_bonds_accepted": 1, "angle_from_the_leaving_atom": 122}, {"atoms": "Si2–F4", "group": "F", "length_ang": 1.754, "bond_order": 0.44, "charge": -0.65, "hydrogen_bonds_accepted": 0, "angle_from_the_leaving_atom": 90}, {"atoms": "Si2–O8", "group": "OH", "length_ang": 1.693, "bond_order": 0.68, "charge": -0.89, "hydrogen_bonds_accepted": 1, "angle_from_the_leaving_atom": 117}], "other_changing_bonds": [{"atoms": "N1–H13", "length_ang": 1.271, "bond_order": 0.46}, {"atoms": "O10–H13", "length_ang": 1.244, "bond_order": 0.41}, {"atoms": "O10–H25", "length_ang": 1.788, "bond_order": 0.11}]}, {"from": "intermediate 3", "to": "an adduct", "point": "saddle 4", "what": "Between the two ends of its descents, Si2–O11 forms and H26 moves from O11 to O9.", "unstable_mode_per_cm": "123i", "that_mode_mostly_changes": ["Si2–O11"], "free_energy_at_25_C_kJ_per_mol": {"ωB97M-V": 52.3, "PBE0-D3(BJ)": 59.5, "r²SCAN-D4": 46.4, "LC-ωPBE-D3(BJ)": 57.3, "ωB97M-V in C-PCM": 59.7}, "energy_without_thermal_terms_by_ωB97M-V_kJ_per_mol": -35.4, "centre": "Si2", "centre's_charge": 1.78, "centre's_neighbours": [{"atoms": "Si2–N5", "group": "N(Si)(Si), which leaves", "length_ang": 1.798, "bond_order": 0.62, "charge": -1.32, "hydrogen_bonds_accepted": 0}, {"atoms": "Si2–N1", "group": "NH₂", "length_ang": 1.797, "bond_order": 0.68, "charge": -0.98, "hydrogen_bonds_accepted": 1, "angle_from_the_leaving_atom": 104}, {"atoms": "Si2–N3", "group": "NH₃", "length_ang": 1.984, "bond_order": 0.43, "charge": -0.74, "hydrogen_bonds_accepted": 0, "angle_from_the_leaving_atom": 93}, {"atoms": "Si2–F4", "group": "F", "length_ang": 1.719, "bond_order": 0.48, "charge": -0.63, "hydrogen_bonds_accepted": 0, "angle_from_the_leaving_atom": 95}, {"atoms": "Si2–O8", "group": "OH", "length_ang": 1.7, "bond_order": 0.66, "charge": -0.97, "hydrogen_bonds_accepted": 0, "angle_from_the_leaving_atom": 97}, {"atoms": "Si2–O11", "group": "OH₂", "length_ang": 2.345, "bond_order": 0.21, "charge": -0.8, "hydrogen_bonds_accepted": 0, "angle_from_the_leaving_atom": 169}], "other_changing_bonds": [{"atoms": "O9–H26", "length_ang": 1.452, "bond_order": 0.26}, {"atoms": "O11–H26", "length_ang": 1.06, "bond_order": 0.6}]}, {"from": "intermediate 1", "to": "an adduct", "point": "saddle 5", "what": "Between the two ends of its descents, Si2–O11 forms, H14 moves from O9 to N3 and H26 moves from O11 to O9.", "unstable_mode_per_cm": "97i", "that_mode_mostly_changes": ["Si2–O11"], "free_energy_at_25_C_kJ_per_mol": {"ωB97M-V": 58.0, "PBE0-D3(BJ)": 64.1, "r²SCAN-D4": 53.1, "LC-ωPBE-D3(BJ)": 62.4, "ωB97M-V in C-PCM": 67.2}, "energy_without_thermal_terms_by_ωB97M-V_kJ_per_mol": -30.8, "centre": "Si2", "centre's_charge": 1.78, "centre's_neighbours": [{"atoms": "Si2–N5", "group": "N(Si)(Si), which leaves", "length_ang": 1.797, "bond_order": 0.62, "charge": -1.33, "hydrogen_bonds_accepted": 0}, {"atoms": "Si2–N1", "group": "NH₂", "length_ang": 1.796, "bond_order": 0.69, "charge": -0.98, "hydrogen_bonds_accepted": 1, "angle_from_the_leaving_atom": 102}, {"atoms": "Si2–N3", "group": "NH₃", "length_ang": 1.932, "bond_order": 0.48, "charge": -0.76, "hydrogen_bonds_accepted": 0, "angle_from_the_leaving_atom": 95}, {"atoms": "Si2–F4", "group": "F", "length_ang": 1.718, "bond_order": 0.49, "charge": -0.63, "hydrogen_bonds_accepted": 0, "angle_from_the_leaving_atom": 95}, {"atoms": "Si2–O8", "group": "OH", "length_ang": 1.721, "bond_order": 0.62, "charge": -0.93, "hydrogen_bonds_accepted": 0, "angle_from_the_leaving_atom": 100}, {"atoms": "Si2–O11", "group": "OH₂", "length_ang": 2.44, "bond_order": 0.18, "charge": -0.81, "hydrogen_bonds_accepted": 0, "angle_from_the_leaving_atom": 173}], "other_changing_bonds": [{"atoms": "O9–H26", "length_ang": 1.485, "bond_order": 0.24}, {"atoms": "O11–H26", "length_ang": 1.045, "bond_order": 0.63}]}, {"from": "intermediate 3", "to": "an adduct", "point": "saddle 6", "what": "Between the two ends of its descents, H13 moves from O10 to N1 and H25 moves from O8 to O10.", "unstable_mode_per_cm": "1058i", "that_mode_mostly_changes": ["O10–H13", "N1–H13"], "free_energy_at_25_C_kJ_per_mol": {"ωB97M-V": 70.7, "PBE0-D3(BJ)": 61.4, "r²SCAN-D4": 52.3, "LC-ωPBE-D3(BJ)": 66.6, "ωB97M-V in C-PCM": 82.2}, "energy_without_thermal_terms_by_ωB97M-V_kJ_per_mol": -6.2, "centre": "Si2", "centre's_charge": 1.83, "centre's_neighbours": [{"atoms": "Si2–N5", "group": "N(Si)(Si), which leaves", "length_ang": 1.759, "bond_order": 0.66, "charge": -1.35, "hydrogen_bonds_accepted": 0}, {"atoms": "Si2–N1", "group": "NH₃", "length_ang": 1.877, "bond_order": 0.57, "charge": -0.88, "hydrogen_bonds_accepted": 0, "angle_from_the_leaving_atom": 97}, {"atoms": "Si2–N3", "group": "NH₃", "length_ang": 1.938, "bond_order": 0.48, "charge": -0.78, "hydrogen_bonds_accepted": 0, "angle_from_the_leaving_atom": 95}, {"atoms": "Si2–F4", "group": "F", "length_ang": 1.665, "bond_order": 0.57, "charge": -0.6, "hydrogen_bonds_accepted": 0, "angle_from_the_leaving_atom": 112}, {"atoms": "Si2–O8", "group": "OH", "length_ang": 1.669, "bond_order": 0.74, "charge": -0.9, "hydrogen_bonds_accepted": 1, "angle_from_the_leaving_atom": 116}], "other_changing_bonds": [{"atoms": "N1–H13", "length_ang": 1.274, "bond_order": 0.46}, {"atoms": "O10–H13", "length_ang": 1.24, "bond_order": 0.41}, {"atoms": "O10–H25", "length_ang": 1.706, "bond_order": 0.13}]}, {"from": "an adduct", "to": "an adduct", "point": "saddle 7", "what": "Between the two ends of its descents, Si2–O11 forms, H25 moves from O10 to O8 and H26 moves from O11 to O9.", "unstable_mode_per_cm": "71i", "that_mode_mostly_changes": ["Si2–O11"], "free_energy_at_25_C_kJ_per_mol": {"ωB97M-V": 71.3, "PBE0-D3(BJ)": 71.3, "r²SCAN-D4": 58.4, "LC-ωPBE-D3(BJ)": 72.1, "ωB97M-V in C-PCM": 85.8}, "energy_without_thermal_terms_by_ωB97M-V_kJ_per_mol": -16.3, "centre": "Si2", "centre's_charge": 1.81, "centre's_neighbours": [{"atoms": "Si2–N5", "group": "N(Si)(Si), which leaves", "length_ang": 1.762, "bond_order": 0.67, "charge": -1.34, "hydrogen_bonds_accepted": 0}, {"atoms": "Si2–N1", "group": "NH₃", "length_ang": 1.922, "bond_order": 0.49, "charge": -0.77, "hydrogen_bonds_accepted": 0, "angle_from_the_leaving_atom": 99}, {"atoms": "Si2–N3", "group": "NH₃", "length_ang": 1.899, "bond_order": 0.51, "charge": -0.78, "hydrogen_bonds_accepted": 0, "angle_from_the_leaving_atom": 100}, {"atoms": "Si2–F4", "group": "F", "length_ang": 1.686, "bond_order": 0.52, "charge": -0.61, "hydrogen_bonds_accepted": 0, "angle_from_the_leaving_atom": 100}, {"atoms": "Si2–O8", "group": "OH", "length_ang": 1.661, "bond_order": 0.74, "charge": -0.97, "hydrogen_bonds_accepted": 0, "angle_from_the_leaving_atom": 106}, {"atoms": "Si2–O11", "group": "OH₂", "length_ang": 2.738, "bond_order": 0.1, "charge": -0.84, "hydrogen_bonds_accepted": 0, "angle_from_the_leaving_atom": 173}], "other_changing_bonds": [{"atoms": "O8–H25", "length_ang": 1.037, "bond_order": 0.64}, {"atoms": "O9–H26", "length_ang": 1.535, "bond_order": 0.21}, {"atoms": "O10–H25", "length_ang": 1.517, "bond_order": 0.22}, {"atoms": "O11–H26", "length_ang": 1.031, "bond_order": 0.65}]}], "net_reaction": {"about": "That bond's reaction with the neutral reagent, between separate molecules in the continuum with no explicit water, each at 1 mol/L but for water, which is pure. Against eight measured equilibria, ωB97M-V's net reactions are 28 kJ/mol (109%) too favourable for the four in which HF replaces a borate's OH, and 6 (47%) off on average for the rest.", "smiles": "N[Si](N)(F)N([SiH3])[SiH3] + O >> N[Si](N)(O)F + [SiH3]N[SiH3]", "free_energy_at_25_C_kJ_per_mol": {"ωB97M-V": -40.2, "PBE0-D3(BJ)": -36.4, "r²SCAN-D4": -42.7, "LC-ωPBE-D3(BJ)": -33.9, "CCSD(T)": -40.5, "ωB97M-V in C-PCM": -43.6}, "energy_without_thermal_terms_by_ωB97M-V_kJ_per_mol": -21.1}, "other_saddles_or_held_points": {"about": "These are the structures' own B3LYP-D4 energies, with no thermal terms, above the reactants' complex. None is on the paths above.", "list": [{"between": ["an adduct", "an adduct"], "is_a_saddle": true, "energy_kJ_per_mol": -32.1, "changing_bonds_ang": ["N–H 1.35", "O–H 1.18"]}, {"between": ["an adduct", "an adduct"], "is_a_saddle": true, "energy_kJ_per_mol": -23.6, "changing_bonds_ang": ["O–H 1.19", "O–H 1.24"]}, {"between": ["intermediate 3", "intermediate 1"], "is_a_saddle": true, "energy_kJ_per_mol": -21.9, "changing_bonds_ang": ["N–H 1.29", "O–H 1.24"]}, {"between": ["the products' complex", "intermediate 2"], "is_a_saddle": true, "energy_kJ_per_mol": 18.0, "changing_bonds_ang": ["Si–N 2.67"]}, {"between": ["the products' complex", "an adduct"], "is_a_saddle": true, "energy_kJ_per_mol": 21.7, "changing_bonds_ang": ["Si–N 2.62"]}, {"between": ["intermediate 1", "an adduct"], "is_a_saddle": true, "energy_kJ_per_mol": 25.4, "changing_bonds_ang": ["O–H 1.28", "O–H 1.49", "O–H 1.16", "O–H 1.04"]}, {"between": ["the reactants' complex", "an adduct"], "is_a_saddle": true, "energy_kJ_per_mol": 28.6, "changing_bonds_ang": ["Si–O 2.31"]}]}, "starts_in_the_search": 8770, "series": ["Si–N(SiH₃)₂, with NH₂ or F on the centre, in which what changes is the number of F groups on the centre", "Si(NH₂)₂F–N(SiH₃)₂ with each etchant"], "structures_ang": {"the separate cluster": ["N -1.339 1.796 0.476", "Si -0.889 0.515 -0.531", "N -0.374 1.101 -2.033", "F -2.151 -0.463 -0.886", "N 0.255 -0.498 0.272", "Si 1.893 -0.564 -0.332", "Si -0.179 -1.486 1.644", "H -2.050 2.472 0.205", "H -1.213 1.762 1.484", "H -0.314 0.521 -2.866", "H 0.158 1.963 -2.122", "H 2.510 0.783 -0.389", "H 2.661 -1.410 0.616", "H 1.971 -1.177 -1.681", "H 0.676 -1.174 2.817", "H -0.023 -2.931 1.339", "H -1.594 -1.210 1.988"], "the reactants' complex": ["N -1.781 -0.463 -0.268", "Si -0.426 -1.350 0.265", "N 0.377 -0.496 1.494", "F -0.874 -2.747 0.980", "N 0.551 -1.786 -1.086", "Si 2.174 -1.149 -1.218", "Si -0.016 -2.880 -2.326", "O -1.594 1.288 2.876", "O -1.092 2.287 -1.075", "O 1.666 2.224 1.196", "O -0.698 3.259 1.355", "H -2.484 -0.201 0.424", "H -2.241 -0.734 -1.136", "H 0.946 -1.026 2.153", "H 0.807 0.422 1.318", "H 2.717 -1.641 -2.510", "H 2.177 0.333 -1.219", "H 3.049 -1.624 -0.119", "H 0.043 -2.242 -3.664", "H 0.805 -4.116 -2.368", "H -1.422 -3.234 -2.016", "H -1.014 0.575 2.541", "H -1.284 1.353 -0.844", "H -0.967 2.729 -0.180", "H 1.892 2.230 0.255", "H -1.298 2.091 2.345", "H -0.776 4.198 1.573", "H 0.762 2.698 1.256"], "saddle 1": ["N -1.575 -0.586 -0.130", "Si -0.067 -1.133 0.428", "N 0.681 -0.656 1.902", "F -0.552 -2.644 0.922", "N 1.036 -1.485 -0.873", "Si 2.704 -1.780 -0.498", "Si 0.402 -1.483 -2.491", "O -1.208 1.229 3.136", "O -2.744 2.374 -1.011", "O 0.548 1.195 -0.029", "O -1.159 2.816 1.001", "H -1.796 0.375 -0.372", "H -2.406 -1.135 0.074", "H 0.928 -1.394 2.559", "H 1.385 0.077 1.893", "H 3.385 -2.329 -1.696", "H 3.419 -0.545 -0.085", "H 2.834 -2.760 0.611", "H 1.488 -1.895 -3.416", "H -0.730 -2.430 -2.654", "H -0.063 -0.135 -2.910", "H -0.616 0.516 2.810", "H -2.177 2.368 -1.795", "H -2.122 2.605 -0.240", "H 0.538 1.352 -0.984", "H -1.209 1.883 2.374", "H -0.818 3.716 1.103", "H -0.108 1.882 0.369"], "intermediate 1": ["N -0.128 0.985 -1.350", "Si -0.336 -0.050 0.067", "N 0.471 -1.605 0.227", "F -1.623 -0.874 -0.835", "N -1.529 0.436 1.297", "Si -0.976 0.807 2.892", "Si -3.210 0.421 0.886", "O 1.033 0.708 0.923", "O 3.531 0.052 -0.023", "O 2.436 -1.960 -1.734", "O 1.398 -0.014 -3.434", "H 0.341 1.877 -1.197", "H -0.975 1.150 -1.891", "H 1.098 -1.699 1.024", "H -0.136 -2.420 0.180", "H -0.302 2.128 3.022", "H -2.161 0.856 3.794", "H -0.067 -0.228 3.448", "H -3.487 1.096 -0.408", "H -3.840 -0.926 0.855", "H -3.948 1.194 1.925", "H 1.017 1.675 0.920", "H 2.646 0.308 0.338", "H 3.313 -0.663 -0.657", "H 1.697 -1.886 -1.063", "H 2.141 -1.351 -2.449", "H 0.834 0.327 -2.672", "H 0.762 -0.344 -4.087"], "saddle 2": ["N 1.195 -1.301 -0.285", "Si 1.582 0.338 0.137", "N 2.010 1.536 -0.995", "F 3.137 0.019 0.656", "N -0.789 0.804 -0.855", "Si -1.436 2.150 -0.056", "Si -0.902 0.562 -2.525", "O 0.887 0.839 1.538", "O -0.881 -0.890 2.698", "O 0.957 -2.867 2.017", "O -2.235 -1.196 0.330", "H -1.935 -2.039 -0.043", "H 0.336 -1.442 -0.812", "H 2.943 1.939 -0.964", "H 1.332 2.150 -1.429", "H -1.933 1.825 1.312", "H -0.491 3.299 0.114", "H -2.619 2.746 -0.766", "H -0.143 1.540 -3.372", "H -2.302 0.611 -3.062", "H -0.376 -0.784 -2.906", "H 0.212 0.251 1.965", "H -0.254 -1.647 2.648", "H -1.458 -1.024 1.906", "H 1.954 -1.788 -0.765", "H 1.811 -2.824 2.473", "H -1.683 -0.486 -0.145", "H 1.080 -2.321 1.186"], "the products' complex": ["N -1.051 0.541 2.674", "Si 0.447 0.369 1.863", "N 0.798 1.770 0.891", "F 1.672 0.469 2.962", "N -0.941 -0.399 -1.353", "Si -2.582 -0.026 -0.987", "Si -0.064 -0.184 -2.817", "O 0.528 -1.001 1.073", "O 3.070 1.387 -0.704", "O -1.193 -2.949 1.532", "O 2.723 -1.427 -0.396", "H -1.483 -0.268 3.117", "H -1.266 1.392 3.190", "H 1.000 2.626 1.411", "H 0.094 1.994 0.186", "H -2.770 1.312 -0.359", "H -3.369 -0.041 -2.246", "H -3.139 -1.031 -0.045", "H 0.730 -1.394 -3.157", "H -1.039 0.078 -3.907", "H 0.888 0.960 -2.773", "H -0.374 -0.674 -0.527", "H 2.777 1.603 -1.602", "H 2.261 1.537 -0.136", "H -2.038 -2.629 1.184", "H -0.549 -2.197 1.360", "H 1.902 -1.317 0.161", "H 2.969 -0.499 -0.594"], "intermediate 2": ["N 0.221 0.825 1.774", "Si -0.024 -0.228 0.403", "N -0.142 1.660 -0.699", "F 0.084 -1.608 1.430", "N -1.705 -0.512 -0.097", "Si -1.948 -1.352 -1.585", "Si -2.977 0.059 0.916", "O 1.085 -0.675 -0.668", "O 2.081 -3.067 -0.524", "O 3.012 1.544 1.574", "O 3.192 0.736 -1.108", "H 0.096 0.413 2.697", "H -0.124 1.781 1.770", "H -0.292 1.440 -1.685", "H -0.895 2.294 -0.419", "H -3.405 -1.541 -1.806", "H -1.408 -0.604 -2.753", "H -1.308 -2.694 -1.593", "H -4.288 -0.347 0.352", "H -2.881 -0.479 2.300", "H -2.971 1.544 1.035", "H 0.733 2.189 -0.648", "H 1.669 -2.136 -0.548", "H 1.672 -3.487 0.247", "H 3.174 1.323 0.629", "H 2.065 1.285 1.704", "H 2.334 0.194 -0.972", "H 2.951 1.444 -1.723"], "intermediate 3": ["N 1.116 -0.284 0.343", "Si -0.172 -0.073 -1.227", "N 1.094 -0.706 -2.201", "F -1.161 0.119 -2.623", "N -1.272 -1.236 -0.446", "Si -0.980 -2.917 -0.707", "Si -2.656 -0.623 0.382", "O -0.454 1.493 -0.778", "O 0.098 1.025 3.057", "O 0.783 2.677 1.177", "O 3.107 2.072 0.202", "H 1.462 -1.243 0.425", "H 0.674 -0.055 1.241", "H 0.991 -0.798 -3.206", "H 2.024 -0.952 -1.879", "H 0.388 -3.307 -0.270", "H -1.108 -3.314 -2.136", "H -1.957 -3.715 0.075", "H -2.288 0.190 1.572", "H -3.501 0.245 -0.480", "H -3.492 -1.757 0.851", "H 0.027 1.936 0.000", "H 0.330 1.731 2.360", "H -0.838 0.826 2.904", "H 1.937 0.332 0.264", "H 0.528 3.606 1.258", "H 2.218 2.402 0.573", "H 3.100 2.326 -0.732"], "saddle 3": ["N 0.810 -0.793 1.326", "Si -0.301 0.144 0.077", "N -1.691 -0.051 1.126", "F -1.381 0.889 -1.087", "N 0.688 1.618 0.107", "Si -0.122 3.116 -0.240", "Si 2.408 1.624 0.298", "O 0.078 -1.000 -1.112", "O -3.001 -2.457 0.281", "O 2.259 -2.290 -0.050", "O -1.857 -2.427 -2.318", "H 1.205 -0.218 2.073", "H 1.666 -1.502 0.709", "H -2.540 -1.642 0.609", "H -1.538 -0.172 2.125", "H 0.709 4.220 0.319", "H -0.288 3.414 -1.687", "H -1.446 3.199 0.421", "H 3.042 0.513 -0.454", "H 2.955 2.902 -0.222", "H 2.842 1.496 1.717", "H 0.262 -1.511 1.808", "H -2.483 0.567 0.969", "H -2.703 -2.523 -0.652", "H 0.848 -1.581 -0.889", "H -2.327 -1.847 -2.936", "H -1.131 -1.864 -1.937", "H 3.038 -1.823 -0.384"], "saddle 4": ["N -0.021 -1.464 0.912", "Si -0.545 -0.068 -0.091", "N -1.627 1.141 -1.233", "F -1.739 0.314 1.085", "N 0.571 1.255 0.393", "Si 0.185 2.196 1.785", "Si 2.025 1.476 -0.504", "O 0.284 -0.551 -1.493", "O -0.761 -2.854 -2.347", "O 2.313 -1.110 2.290", "O -2.247 -1.472 -0.885", "H -0.690 -1.747 1.628", "H 1.450 -1.194 1.764", "H -2.395 0.630 -1.673", "H -2.038 1.919 -0.710", "H 1.292 3.153 2.052", "H -1.049 3.013 1.617", "H 0.013 1.388 3.021", "H 1.803 1.852 -1.925", "H 2.796 2.593 0.108", "H 2.928 0.292 -0.487", "H 0.209 -2.298 0.371", "H -1.054 1.539 -1.981", "H -0.417 -3.628 -1.880", "H 0.023 -1.451 -1.843", "H -1.690 -2.148 -1.482", "H -2.577 -1.990 -0.137", "H 2.958 -0.784 1.645"], "saddle 5": ["N 0.017 -1.671 1.006", "Si -0.347 -0.260 -0.044", "N -1.143 0.895 -1.373", "F -1.707 0.165 0.914", "N 0.719 1.015 0.641", "Si 0.276 1.752 2.136", "Si 2.173 1.407 -0.194", "O 0.644 -0.816 -1.337", "O -3.063 -0.469 -2.858", "O 2.559 -1.654 2.015", "O -1.999 -1.786 -0.989", "H -0.589 -1.730 1.826", "H 1.623 -1.634 1.627", "H -1.853 0.433 -2.003", "H -1.609 1.685 -0.921", "H 1.425 2.544 2.653", "H -0.873 2.693 2.023", "H -0.071 0.756 3.183", "H 1.938 1.822 -1.602", "H 2.831 2.553 0.490", "H 3.170 0.299 -0.221", "H -0.072 -2.567 0.526", "H -0.421 1.287 -1.983", "H -2.765 -0.795 -3.720", "H 1.214 -1.559 -1.100", "H -2.491 -1.319 -1.784", "H -2.673 -1.914 -0.305", "H 3.087 -1.129 1.396"], "saddle 6": ["N 0.671 -1.414 1.429", "Si -0.234 -0.191 0.329", "N -1.445 0.788 -0.824", "F -1.579 -0.370 1.294", "N 0.708 1.225 0.779", "Si 0.244 2.139 2.179", "Si 2.059 1.656 -0.223", "O 0.273 -0.982 -1.050", "O -3.548 -0.688 -1.750", "O 2.281 -2.496 -0.140", "O -1.624 -2.029 -2.899", "H 1.036 -0.983 2.282", "H 1.590 -1.967 0.743", "H -2.274 0.200 -1.163", "H -1.843 1.600 -0.346", "H 1.209 3.243 2.389", "H -1.117 2.716 2.022", "H 0.221 1.281 3.393", "H 1.633 1.944 -1.618", "H 2.705 2.868 0.334", "H 3.065 0.565 -0.284", "H 0.065 -2.178 1.743", "H -0.969 1.146 -1.656", "H -3.960 -1.203 -1.041", "H 1.034 -1.614 -0.899", "H -2.415 -1.554 -2.468", "H -0.877 -1.733 -2.341", "H 3.091 -1.969 -0.213"], "saddle 7": ["N 0.584 -1.588 0.988", "Si -0.213 -0.109 0.056", "N -1.464 0.865 -0.989", "F -1.470 -0.260 1.169", "N 0.680 1.216 0.800", "Si 2.012 1.878 -0.094", "Si 0.180 1.832 2.340", "O 0.614 -0.480 -1.336", "O -3.322 -0.804 -2.027", "O 2.478 -2.169 -0.920", "O -1.647 -2.286 -0.781", "H 0.822 -1.371 1.960", "H 1.450 -1.898 0.474", "H -2.238 0.245 -1.406", "H -1.935 1.588 -0.438", "H 2.572 3.019 0.675", "H 3.109 0.899 -0.305", "H 1.600 2.395 -1.424", "H 0.153 0.766 3.376", "H 1.139 2.874 2.784", "H -1.172 2.449 2.296", "H -0.060 -2.383 1.005", "H -1.002 1.337 -1.771", "H -4.171 -0.754 -1.565", "H 1.403 -1.146 -1.238", "H -2.369 -1.758 -1.292", "H -1.066 -2.639 -1.470", "H 3.333 -1.718 -0.865"]}, "run_times": ["search by a learned potential (OrbMol-v2) plus a model of solvation (28 atoms): 826 s on 32 vCPUs (AMD EPYC).", "convergence of saddles, with the descents to their ends, by B3LYP-D4 in C-PCM water, in PySCF, 14 runs (28 atoms): 390 to 1,106 s each on 8 vCPUs (AMD EPYC, Intel Xeon).", "relaxation of the lowest candidates by B3LYP-D4 in C-PCM water, in PySCF, 6 runs (17 to 28 atoms): 231 to 555 s each on 8 vCPUs (AMD EPYC, Intel Xeon).", "vibrations by B3LYP-D4 in C-PCM water, in PySCF, 12 runs (28 atoms): 412 to 1,223 s each on 32 vCPUs (AMD EPYC, Intel Xeon).", "def2-TZVPD single points in PySCF, in four functionals in SMD water, and in ωB97M-V also in C-PCM and a vacuum, 21 runs (3 to 28 atoms): 18 to 1,207 s each on 4 vCPUs (AMD EPYC, Intel Xeon).", "search by a learned potential (OrbMol-v2) plus a model of solvation, 3 runs (11 to 17 atoms): 147 to 298 s each on 16 vCPUs (AMD EPYC).", "vibrations by B3LYP-D4 in C-PCM water, in PySCF (17 atoms): 257 s on 16 vCPUs (AMD EPYC).", "relaxation of the lowest candidates by B3LYP-D4 in C-PCM water, in PySCF, 4 runs (3 to 11 atoms): 17 to 108 s each on 4 vCPUs (AMD EPYC).", "vibrations by B3LYP-D4 in C-PCM water, in PySCF, 4 runs (3 to 11 atoms): 7 to 106 s each on 4 vCPUs (AMD EPYC).", "search by a learned potential (OrbMol-v2) plus a model of solvation, 3 runs (3 to 10 atoms): 10 to 133 s each on 4 vCPUs (AMD EPYC)."]}